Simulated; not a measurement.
{"formula": "Cs2CuNbSe4", "space_group": "Fddd", "property": "relaxed structure and ground state", "method": {"name": "B3LYP", "program": "dft", "in_general": "The crystal is relaxed with density functional theory in a plane-wave PAW code, using B3LYP, a hybrid functional that was fitted to molecules, with a fifth of exact exchange, with spin. DFT starts from a learned potential's guess (PET-MAD or PET-OMat) where that lies near the starting structure, and from the starting structure too where the guess goes far. A few collinear magnetic orders are tried wherever a moment survives, and the relaxation keeps the starting symmetry unless such an order lowers it. All this is at 0 K, for perfectly ordered crystals, without zero-point energy, spin–orbit coupling, a Hubbard U or long-range dispersion forces. Here r²SCAN relaxes each crystal first and searches its magnetic orders. B3LYP then relaxes it again on a coarser k-mesh, and its energy is corrected to the usual mesh by the change that r²SCAN shows between the two. In HSE06, where we tested it, that leaves an error of about 2 meV per atom in an insulator, and up to 20 in a metal. Where both functionals give a crystal no moments and a gap of over 0.15 eV, and r²SCAN shows that the coarser mesh displaces its structure, that is corrected in the same way."}, "values": {"volume_Å3_per_atom": 37.89, "density_g_per_cm3": 4.04, "formation_energy_eV_per_atom": -1.224, "band_gap_eV": 2.97, "least_direct_gap_eV": 3.23, "magnetic_order": "none"}, "structure": {"origin_choice": 2, "cell": {"a": 5.928, "b": 15.289, "c": 26.753}, "sites": [["Cs", "16g", 0.125, 0.125, 0.4489], ["Cu", "8a", 0.125, 0.125, 0.125], ["Nb", "8b", 0.125, 0.125, 0.625], ["Se", "32h", 0.1133, 0.2832, 0.9268]], "relaxed_in": "B3LYP", "starting_structure": "a measured one from the Crystallography Open Database", "before_relaxation": {"space_group": "Fddd", "origin_choice": 2, "cell": {"a": 5.804, "b": 14.486, "c": 25.418}, "sites": [["Cs", "16g", 0.125, 0.125, 0.4469], ["Cu", "8a", 0.125, 0.125, 0.125], ["Nb", "8b", 0.125, 0.125, 0.625], ["Se", "32h", 0.1181, 0.2796, 0.9292]]}}, "measured": ["Measured at 293 K: a = 5.804 Å, b = 14.486 Å and c = 25.418 Å (Rumpf et al., European Journal of Solid State and Inorganic Chemistry 34, 1187, 1997; COD 4030903). The relaxed volume is 13.5% larger. In the measured cell, the relaxed fractional coordinates put every atom within 0.09 Å of its measured place."], "notes_on_the_results": {"notes": ["Relaxed Cs₂CuNbSe₄: space group Fddd, 16 atoms in the primitive cell, 37.89 Å³ per atom, 4.04 g/cm³", "Neighbours: Cs has 8 Se at 3.82 to 4.14 Å. Cu has 4 Se at 2.51 Å and 2 Nb at 2.96 Å [CuSe₄ tetrahedron, angles 104 to 113°]. Nb has 4 Se at 2.43 Å and 2 Cu at 2.96 Å [NbSe₄ tetrahedron]. Se has 1 Nb at 2.43 Å, 1 Cu at 2.51 Å (Nb–Se–Cu 74°) and 4 Cs at 3.82 to 4.14 Å.", "Formation energy: −1.224 eV per atom, from bcc Cs (space group Im-3m), fcc Cu (space group Fm-3m), bcc Nb (space group Im-3m) and trigonal Se (space group P3_121).", "Magnetism: no moments.", "r²SCAN had relaxed the crystal to 34.46 Å³ per atom.", "Band gap (B3LYP): 2.97 eV, indirect, from a point near k = (0.52, 0.1, 0.98) to Γ. The least direct gap is 3.23 eV, at a point near k = (0.47, 0, 0). On this structure r²SCAN's gap is 1.90 eV, and its least direct gap is 2.15 eV. Here k is in the reciprocal axes of the conventional cell."]}, "run_times": {"this_calculation": ["r²SCAN single point, 4 runs (16 atoms): from 9 s (15 k-points) to 25 s (80 k-points) on 4 vCPUs (AMD EPYC), summing to 76 s.", "r²SCAN relaxation (16 atoms, 20 k-points, 5 steps): 24 s on 4 vCPUs (AMD EPYC).", "B3LYP relaxation (16 atoms, 15 k-points, 5 steps): 3.1 min on 16 vCPUs (Intel Xeon).", "r²SCAN single point with band energies, 2 runs (16 atoms, 20 k-points): 10 s (bands at 26 k-points) and 13 s (bands at 46 k-points) on 16 vCPUs (AMD EPYC).", "r²SCAN single point with band energies (16 atoms, 20 k-points, bands at 15 k-points): 23 s on 4 vCPUs (AMD EPYC).", "B3LYP single point with band energies (16 atoms, 24 k-points, bands at 2 k-points): 61 s on 32 vCPUs (Intel Xeon).", "Together these used 97 vCPU-minutes."]}}